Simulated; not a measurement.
{"formula": "Ca3SiO", "space_group": "Imma", "property": "phonon-limited carrier mobility", "of": {"carriers": "holes"}, "method": {"name": "An attempt at the Boltzmann equation with all phonons and electron–phonon matrix elements in PBEsol at the structure given", "program": "ABINIT 10.8.3"}, "notes": ["The remaining notes are on the crystal's structure and ground state.", "A measured crystal that otherwise matches it is reported with a distortion to a lower symmetry, which the calculated one lacks."], "caution": "Some of these results are doubtful; see the notes after them.", "structure": {"cell": {"a": 6.637, "b": 9.388, "c": 6.66}, "sites": [["Ca", "4e", 0, 0.25, 0.0368], ["Ca", "8g", 0.25, 0.5185, 0.25], ["Si", "4e", 0, 0.25, 0.5011], ["O", "4a", 0, 0, 0]], "relaxed_in": "r²SCAN", "starting_structure": "a calculated one from the Materials Project"}, "values": {"drift_mobility_300K_cm2_per_V_s": null}, "ground_state": {"method": "r²SCAN", "program": "our DFT code", "energy_above_hull_meV_per_atom": 0, "magnetic_order": "none"}, "notes_on_the_results": {"notes": ["No value is given, since we calculate the scattering in PBEsol, in which this crystal's valence and conduction bands overlap or lie under 0.1 eV apart, or else meet once spin–orbit coupling is added.", "The remaining notes are on the crystal's structure and ground state.", "In r²SCAN, a gap as narrow as this crystal's is often half the real one, or less."], "on_the_method": {"known_error": "It leaves out defects, dopants, polarons and two-phonon scattering, and our tests, in which ten mobilities came out 0.7 to 3.2 times those measured, had no run that failed a check, as this one did."}}, "run_times": {"this_property": ["ABINIT, PBEsol search for band valleys with its ground state (10 atoms): 9.3 min on 32 vCPUs (AMD EPYC)."]}}